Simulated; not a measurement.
{"subject": "γ-InSe with Ge on 3.12% of the In sites (5.3×10²⁰ cm⁻³)", "series": ["Dopants on 3.12% of the In sites of γ-InSe (5.3×10²⁰ cm⁻³)", "Ge on In in γ-InSe"], "host": {"name": "γ-InSe", "space_group": "R3m", "conventional_vectors_ang": {"a": [4.019, 0.0, 0.0], "b": [-2.01, 3.481, 0.0], "c": [0.0, 0.0, 25.252]}, "about": "Its lattice was relaxed beforehand in our DFT code, with r²SCAN+rVV10. It's the bulk layered crystal, and not a monolayer. Where the cell has several layers, only one holds a dopant.", "conduction_edge_at": "Z", "valence_edge_at": "Z"}, "cell": {"about": "One neutral dopant in a periodic cell with the undoped lattice, so the dopants form an ordered array, all of them substitutional, with no pairs, clusters or compensating defects. It doesn't show whether so much can be dissolved, or how much of it would be active in a real sample. In particular, one neutral dopant can't form a negative DX centre by taking another's electron.", "formula": "In31Se32Ge", "nearest_dopants_apart_ang": 12.5, "vectors_ang": [[-8.038, 4.641, 8.417], [-8.038, -4.641, -8.417], [0.0, -9.282, 8.417]]}, "structure": {"method": "r²SCAN+rVV10 in VASP 6.6.1 (our patched build), on a k-mesh of 3×3×3, through Γ, with our own optimiser. PBEsol first relaxed 12 starts with no symmetry in a cell of 64 atoms: the dopant on each of the 2 distinct sites, and on the best one or two, with its neighbours moved out or in, with a bond broken in either of two ways, and shaken. r²SCAN+rVV10 then relaxed the lowest few there, each with the symmetry that it nearly had, and the best once more with no symmetry and a bond stretched. A form with less symmetry is taken only if it's lower by about 0.03 eV. In r²SCAN+rVV10, a dopant whose valence differs from the replaced atom's began with a moment, and unless one is given lost it, or was lower without it. A hybrid's own relaxation, which wasn't run, might trap a carrier that this leaves free.", "site": "In 3a, beside 3 Se and 1 In (in its layer's upper half, along z)", "point_group": "3m", "keeps_the_site's_symmetry": true, "dopant's_move_ang": 0.11, "bonds_ang": ["Se 2.542", "Se 2.542", "Se 2.542", "In 2.842"], "moment_bohr_magnetons": 0.93, "the_replaced_atom's_bonds_ang": ["Se 2.645", "Se 2.645", "Se 2.645", "In 2.787"], "atoms_near_the_dopant_ang": ["Ge 0.000 0.000 0.000", "Se -1.968 -1.136 1.141", "Se 0.000 2.272 1.141", "Se 1.968 -1.136 1.141", "In 0.000 0.000 -2.842", "In -1.995 -3.480 -0.120", "In 2.017 3.468 -0.120", "In -2.017 3.468 -0.120", "In -4.011 0.013 -0.120", "In 1.995 -3.480 -0.120", "In 4.011 0.013 -0.120"], "other_forms": [{"energy_over_it_eV": 0.01, "site": "In 3a, beside 3 Se and 1 In (in its layer's lower half, along z)", "point_group": "3m", "keeps_the_site's_symmetry": true, "dopant's_move_ang": 0.1, "bonds_ang": ["Se 2.540", "Se 2.540", "Se 2.540", "In 2.849"], "moment_bohr_magnetons": 0.81}], "notes": ["Another site or form lies close, and the other methods might prefer it."]}, "lattice_strain": {"method": "r²SCAN+rVV10 in VASP 6.6.1 (our patched build): the doped cell's stress, less the undoped cell's and corrected for the plane waves' cutoff and the forces left on its atoms, over the host's stiffness. This is the strain that would free the cell, to first order, averaged over the dopant's orientations. It includes the free carriers' own effect. The bands below are at the undoped lattice, and the gap's further change is the undoped host's under this strain, in r²SCAN+rVV10.", "known_error": "Against measured lattices, for 17 dopants in Si, Ge, diamond, GaAs, GaSb and two oxides, the median error in the strain over the dopants' density was 0.25 Å³, or 9%, with every sign right, which passed our check. In those oxides, Nb's in SrTiO₃ was 1% too large, and Sn's in In₂O₃ 37% too small. It has no layered host.", "mean_linear_strain_percent": -0.049, "by_axis_percent": {"across c": -0.053, "along c": -0.042}, "linear_strain_over_the_dopants'_density_ang3": -0.93, "gap's_further_change_eV": 0.006}, "bands": {"method": "Each method is a self-consistent run in VASP 6.6.1 (our patched build) on the structure above, with a Gaussian smearing of 0.08 eV and no spin–orbit coupling. Our own script unfolds its orbitals by projecting them on the host's Bloch states. A doped cell's band edge is where most of the weight of the host's edge state has gone, so the dopant's own states may lie in the gap beyond it. Where the dopant splits degenerate states, an edge or valley is the mean of those that fold onto one k-point of the cell. Changes are from the same cell with no dopant, and an edge's own shift is against the mean potential at the cores of the host's atoms beyond the dopant's neighbours. A share on an atom is that of the weight within all the atoms' spheres. Carriers count as free where over half of their orbital (or 35%, if that gives a whole number of them) lies on the host's few states nearest the edge, or nearly all on its nearest dozen, and the edge itself holds some. Two filled orbitals that share one such state evenly count as one. The plane waves reach 430 eV, with the PAW files Ge_d_GW, In_d_GW and Se_GW. Levels are from the doped cell's valence edge, and their ranges are over the k-points that were run. The dopant's own are the states with over a quarter of their weight on it, within the energies that were looked at. For these levels, an edge that isn't well defined is taken as the undoped cell's, aligned by the potential at the cores, or, in a cell with no free carriers or partly filled band, as its lowest empty level, if that is higher.", "known_error": "Which of a dopant's carriers are bound, and its own levels, weren't checked against measurements, and one dopant in a cell can't be a mixture of charge states. Mo on 6.25% of In₂O₃'s In sites has no free electrons here in HSE06, though measured Mo-doped films have 2 to 5×10²⁰ cm⁻³. In our tests on F in ZnO and Al in Si, a cutoff of 620 eV with finer grids moved the meta-GGAs' change of gap, Fermi level and mass by at most 1%. For Al in 54 atoms of Si, a finer k-mesh moved HSE06's by 3%, 1% and under 1%. The array's shape matters. For 147 dopants in two shapes of cell, scaled to one concentration, r²SCAN's change of gap differed by a median of 0.012 eV (28% of it), and for one in ten by over 0.04 eV, or more than its own size. ", "r²SCAN, a meta-GGA": {"k_mesh": "4×4×4, shifted off Γ", "spin": "It was started with a moment, and the array's moments are all parallel. An edge's level is the two spins' mean.", "outcome": "The dopant mixes so strongly with the host's conduction band that its electrons are neither clearly free nor clearly bound, so they are given no number, Fermi level or mass.", "moment_bohr_magnetons": {"cell": 0.9, "in_the_dopant's_sphere": 0.13, "in_its_neighbours'": 0.32}, "undoped_gap_eV": 0.814, "conduction_edge": {"note": "It isn't well defined, since the dopant spreads its weight over levels that lie well apart.", "split_in_the_majority_spin_between": [{"shift_eV": -0.277, "weight_percent": 67}, {"shift_eV": 0.377, "weight_percent": 31}]}, "valence_edge": {"shift_eV": -0.017, "weight_kept_percent": 99, "on_the_dopant_percent": 0.5, "minority_spin_over_majority_eV": 0.011}, "gap_between_the_cell's_filled_and_empty_bands_at_the_k_points_run_eV": -0.173, "conduction_band_at_the_level_that_one_electron_for_each_dopant_would_reach": {"slope_over_the_undoped_band's": 0.94, "at_each_pair_of_k_points": [1.0, 0.97, 0.91], "with_only_the_seven_nearest_put_down_to_the_array": 0.93, "with_the_array's_own_slowing": 0.88, "weight_kept_percent": 94, "on_the_dopant_percent": 2.5, "mostly_in_its_shell": "p", "on_the_replaced_atom_when_undoped_percent": 1.3}, "notes": ["The cell's own gap is negative, as its filled and empty bands overlap."]}, "TASK, a meta-GGA made for band gaps": {"k_mesh": "4×4×4, shifted off Γ", "spin": "It was started with a moment, and the array's moments are all parallel. An edge's level is the two spins' mean.", "outcome": "It gives no free carriers.", "moment_bohr_magnetons": {"cell": 1.0, "in_the_dopant's_sphere": 0.17, "in_its_neighbours'": 0.32}, "undoped_gap_eV": 1.502, "conduction_edge": {"note": "It isn't well defined, since the dopant spreads its weight over levels that lie well apart.", "split_in_the_majority_spin_between": [{"shift_eV": -0.564, "weight_percent": 35}, {"shift_eV": 0.179, "weight_percent": 62}]}, "valence_edge": {"shift_eV": -0.015, "weight_kept_percent": 99, "on_the_dopant_percent": 0.5, "minority_spin_over_majority_eV": 0.015}, "gap_between_the_cell's_filled_and_empty_bands_at_the_k_points_run_eV": 0.245, "conduction_band_at_the_level_that_one_electron_for_each_dopant_would_reach": {"slope_over_the_undoped_band's": 0.95, "at_each_pair_of_k_points": [1.04, 1.0, 0.93, 0.91], "with_only_the_seven_nearest_put_down_to_the_array": 0.92, "with_the_array's_own_slowing": 0.88, "weight_kept_percent": 96, "on_the_dopant_percent": 2.4, "mostly_in_its_shell": "p", "on_the_replaced_atom_when_undoped_percent": 1.2}, "impurity_bands_in_the_gap": [{"spin": "majority", "mean_eV": 1.05, "range_eV": [0.92, 1.09], "filled_percent": 100, "on_the_dopant_percent": 23, "on_its_neighbours_percent": 48, "can_hold_electrons": 1}], "energies_looked_at_eV": [-1.1, 4.7]}, "LAK, a meta-GGA made for gaps and bonding": {"k_mesh": "4×4×4, shifted off Γ", "spin": "It was started with a moment, and the array's moments are all parallel. An edge's level is the two spins' mean.", "outcome": "It gives no free carriers.", "moment_bohr_magnetons": {"cell": 1.0, "in_the_dopant's_sphere": 0.16, "in_its_neighbours'": 0.37}, "undoped_gap_eV": 1.152, "conduction_edge": {"note": "It isn't well defined, since the dopant spreads its weight over levels that lie well apart.", "split_in_the_majority_spin_between": [{"shift_eV": -0.442, "weight_percent": 47}, {"shift_eV": 0.249, "weight_percent": 50}]}, "valence_edge": {"shift_eV": -0.016, "weight_kept_percent": 99, "on_the_dopant_percent": 0.5, "minority_spin_over_majority_eV": 0.016}, "gap_between_the_cell's_filled_and_empty_bands_at_the_k_points_run_eV": 0.122, "conduction_band_at_the_level_that_one_electron_for_each_dopant_would_reach": {"slope_over_the_undoped_band's": 0.93, "at_each_pair_of_k_points": [0.91, 0.98, 0.91], "with_only_the_seven_nearest_put_down_to_the_array": 0.91, "with_the_array's_own_slowing": 0.88, "weight_kept_percent": 94, "on_the_dopant_percent": 2.5, "mostly_in_its_shell": "p", "on_the_replaced_atom_when_undoped_percent": 1.3}, "impurity_bands_in_the_gap": [{"spin": "majority", "mean_eV": 0.87, "range_eV": [0.71, 0.92], "filled_percent": 100, "on_the_dopant_percent": 22, "on_its_neighbours_percent": 49, "can_hold_electrons": 1}], "energies_looked_at_eV": [-1.2, 3.9]}, "no_result": {"HSE06": "It wasn't run in this cell."}, "agreement": "The methods that give one agree on the number of free carriers."}, "run_times": ["PBEsol relaxation of a doped cell in VASP, 12 runs (64 atoms): 182 to 380 s each on 16 vCPUs (AMD EPYC, Intel Xeon).", "r²SCAN+rVV10 relaxation of a doped cell in VASP, 4 runs (64 atoms): 2,942 to 10,360 s each on 32 vCPUs (AMD EPYC, Intel Xeon).", "r²SCAN+rVV10 stress of the doped cell in VASP (64 atoms): 10,137 s on 32 vCPUs (AMD EPYC).", "r²SCAN+rVV10 stress of the undoped cell in VASP (64 atoms): 2,984 s on 32 vCPUs (Intel Xeon).", "r²SCAN bands of the doped cell in VASP (64 atoms): 4,077 s on 32 vCPUs (AMD EPYC).", "r²SCAN bands of the undoped cell in VASP (64 atoms): 1,647 s on 32 vCPUs (AMD EPYC).", "TASK bands of the doped cell in VASP (64 atoms): 3,248 s on 32 vCPUs (Intel Xeon).", "TASK bands of the undoped cell in VASP (64 atoms): 1,784 s on 32 vCPUs (Intel Xeon).", "LAK bands of the doped cell in VASP (64 atoms): 5,500 s on 32 vCPUs (AMD EPYC).", "LAK bands of the undoped cell in VASP (64 atoms): 2,224 s on 32 vCPUs (AMD EPYC)."]}